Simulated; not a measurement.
{"formula": "Fe(SeO3)F", "space_group": "P2_1/c", "property": "refractive index and optical absorption", "method": {"name": "r²SCAN+U by independent particles, moved to HSE06's gap, without excitons, local fields, phonons or spin–orbit coupling", "program": "dft", "known_error": "We have no test on magnets, and in our tests on 54 other crystals with direct gaps over 1.2 eV, it missed the refractive index measured below the gap by 3% on average."}, "notes": ["In a magnet one shift for all transitions is crude, and those within an ion's own shell, which colour many such crystals, are missing.", "The onsets share the error of HSE06's gap. In our tests on 44 magnetic insulators of 3d metals, HSE06 missed the measured gap, mostly an edge of absorption, by 0.7 eV on average, and was usually too wide.", "The remaining notes are on the crystal's structure and ground state.", "In our tests on oxides, the gap in r²SCAN with a U missed measured ones by 0.5 eV on average, and was about as often too wide as too narrow.", "r²SCAN+U can choose the wrong magnetic order, or give one to a crystal that really has none."], "values": {"refractive_index_at_long_wavelengths": 1.95, "electronic_permittivity": 3.8, "refractive_index_at_589_nm": 2.02, "refractive_index_at_589_nm_by_polarisation": {"along b": 1.91, "nearly perpendicular to the bc plane": 2.03, "at 5° from c": 2.11}, "birefringence_at_long_wavelengths": 0.173, "birefringence_at_589_nm": 0.202, "abbe_number": 18, "onset_of_direct_absorption_at_1_per_μm_eV": 3.76, "onset_above_band_gap_eV": 0.01, "onset_of_direct_absorption_at_10_per_μm_eV": 3.85, "direct_absorption_at_589_nm_per_μm": 0, "efficiency_of_an_ideal_solar_cell_0.5_μm_thick_by_direct_absorption_percent": 0.4}, "structure": {"cell": {"a": 5.009, "b": 5.191, "c": 12.386, "beta": 105.5}, "sites": [["Fe", "4e", 0.1179, 0.2456, 0.0727], ["Se", "4e", 0.3184, 0.1437, 0.335], ["O", "4e", 0.0897, 0.0774, 0.21], ["O", "4e", 0.1127, 0.0612, 0.4243], ["O", "4e", 0.4823, 0.1255, 0.6522], ["F", "4e", 0.2371, 0.5644, 0.5075]], "relaxed_in": "r²SCAN+U (U = 2.5 eV on Fe)", "starting_structure": "a measured one from the Crystallography Open Database"}, "ground_state": {"method": "r²SCAN+U", "program": "dft", "energy_above_hull_meV_per_atom": 0, "magnetic_order": "antiferromagnetic"}, "notes_on_the_results": {"notes": ["Every transition is moved up by 0.99 eV, which makes the least direct gap 3.76 eV, as in HSE06. That is also its band gap, to within 0.02 eV.", "The transition across r²SCAN+U's least direct gap is weak: its Kane energy 2|p|²/m is 0.03 eV, as a mean over polarisations. The first transition at that point whose mean Kane energy is 1 eV or more lies 2.48 eV higher. But absorption is strong just above that gap, so the transition across the least direct gap doesn't describe the edge.", "The polarisations' onsets lie close together: their spread, from where one reaches 1 per μm to where all do, is 0.03 eV.", "Up to 11 eV, the mean ε₂, smoothed, has peaks of 2.5 at 4.3 eV, 2.6 at 6.1 eV and 3.9 at 7.5 eV."]}, "run_times": {"this_property": ["HSE06 single point with band energies (48 atoms, 12 k-points, bands at 3 k-points, spin-polarised): 74 s on 32 vCPUs (AMD EPYC).", "r²SCAN+U single point with independent-particle optics, 2 runs (48 atoms, 60 k-points, spin-polarised): 2.1 min (1 k-point for the optics, 113 empty bands) and 52 min (176 empty bands) on 16 vCPUs (AMD EPYC).", "Together these used 15 vCPU-hours."]}}